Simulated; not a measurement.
{"formula": "Cs2NaScF6", "space_group": "Fm-3m", "property": "point defect", "of": {"defect": "V on Sc's site"}, "method": {"name": "r²SCAN supercell at one k-point, searched from several starting structures in PBEsol, corrected for its size, and set against HSE06's band edges", "program": "VASP 6.6.1, with our DFT code for the band edges and the permittivity, and pydefect 0.10.1 for the correction", "known_error": "Twenty-nine levels of Ti to Cu, nearly all in tetrahedral semiconductors, were 0.2 eV from measured ones on average, but both in gaps of over 3.5 eV were 0.8 too high; formation energies were 0.5 eV off for Schottky and Frenkel pairs, nearly all in halides, and a like calculation of neutral oxygen vacancies was 0.8 eV off."}, "notes": ["Only the nearest neighbours are listed, so longer bonds may be left out.", "The remaining notes are on the crystal's structure and ground state.", "The gap of a halide in r²SCAN is typically 25 to 35% too narrow, by our tests."], "caution": "Some of these results are doubtful; see the notes after them.", "structure": {"cell": {"a": 8.823}, "sites": [["Cs", "8c", 0.25, 0.25, 0.25], ["Na", "4a", 0, 0, 0], ["Sc", "4b", 0.5, 0.5, 0.5], ["F", "24e", 0.2697, 0, 0]], "relaxed_in": "r²SCAN", "starting_structure": "a calculated one from the Materials Project"}, "values": {"stable_charges": null, "transition_levels": null, "formation_energy_with_fermi_level_at_valence_band_top_eV": null, "formation_energy_with_fermi_level_in_mid_gap_eV": null}, "ground_state": {"method": "r²SCAN", "program": "our DFT code", "energy_above_hull_meV_per_atom": 0, "magnetic_order": "none"}, "notes_on_the_results": {"notes": ["Charges from +2 to −2 were calculated, in a supercell of 60 atoms whose images lie 10.8 Å apart. There, at one mean-value k-point, away from Γ, VASP relaxed 21 defect structures with PBEsol, and then, with r²SCAN, the best at each charge that the defect held. A relaxation stops, often at its first step in the second functional, once it is predicted to gain under 4 meV more in the first or 8 meV in the second, and that gain is counted. One that runs out of steps may have up to 50 meV left. The size correction (after Kumagai and Oba) uses a static permittivity of 7.0.", "The band edges are HSE06's, by our DFT code, 9.4 eV apart. Aligned by the mean electrostatic potential, HSE06's valence-band top lies 1.02 eV below r²SCAN's, and its conduction-band bottom 0.71 eV above r²SCAN's, whose gap is 7.72 eV with the supercell's settings. Unless it is said below, a deep level stays put while those edges move, so its depth changes by that edge's shift.", "The defect's levels aren't settled, since at a charge of −2 a run didn't finish or didn't settle.", "The study goes on without counting those runs of the defect, so none of the numbers below is settled. That leaves no calculated state at a charge of −2, though one there may be stable. It may lie far lower, so any formation energy below may be far too high, and any charge beyond those that were calculated is a guess. As the Fermi level rises through the gap, the defect's charge goes from +2 to +1, then 0, then −1. (+2/+1) lies 1.96 eV above the valence-band top and 7.49 eV below the conduction-band bottom. (+1/0) lies 4.13 eV above the valence-band top and 5.32 eV below the conduction-band bottom. (0/−1) lies 6.79 eV above the valence-band top and 2.66 eV below the conduction-band bottom.", "At a charge of +2, it has 6 F at 1.79 Å, where Sc had 6 F at 2.03 Å. At a charge of +1, with one unpaired electron and 95% of the atoms' spin on one V, it has 6 F at 1.85 to 1.88 Å, where Sc had 6 F at 2.03 Å. At a charge of 0, with two unpaired electrons and 97% of the atoms' spin on one V, it has 6 F at 1.97 Å, where Sc had 6 F at 2.03 Å. At a charge of −1, with three unpaired electrons and 98% of the atoms' spin on one V, it has 6 F at 2.11 Å, where Sc had 6 F at 2.03 Å.", "Formation energy, not settled: 0.05 eV with the Fermi level in mid-gap (−6.03 eV at the valence-band top and −2.60 eV at the conduction-band bottom), under the conditions of growth that favour the defect most, with chemical potentials, counted from the elements at 0 K, of 0.00 eV for V and −3.75 eV for Sc, in equilibrium with solid Cs₂NaVF₆ from the Materials Project. Where the energy is below zero, the defect would form until it had moved the Fermi level.", "At a charge of +1 the defect can capture an electron from the conduction-band bottom, which frees 5.32 eV. Its luminescence isn't settled, since its levels aren't, so these numbers are only for information. The atoms then move, by 2.7 amu^½ Å in mass-weighted distance, and give 1.52 eV to phonons, so the emission peaks at 3.79 eV. Of that relaxation, 0.59 eV is the correction for the cell's size, mostly for the ions' polarisation beyond it. The motion and its forces are only those within the cell. By the forces that set off that motion, the phonons' mean energy is 63 meV, and so the Huang–Rhys factor is 24. That makes the band 0.73 eV wide at half its height in the cold, and 0.80 eV at 300 K. The two states' parabolas cross 2.4 eV up, which is the classical barrier to capture without light. Any error in HSE06's gap passes into these energies.", "At a charge of −2 at least one starting structure didn't settle, or rearranged the whole cell, and is left out. Where V has a partly filled d or f shell, its levels are less sure, since r²SCAN misplaces such a shell."]}, "run_times": {"this_property": ["Our DFT code, r²SCAN single point (10 atoms, 4×4×4 k-mesh): 4 s on 4 vCPUs (AMD EPYC).", "Our DFT code, HSE06 single point with band energies (10 atoms, 3×3×3 k-mesh, bands at 3 k-points): 15 s on 16 vCPUs (AMD EPYC).", "Our DFT code, r²SCAN single point with band energies (10 atoms, 5×5×5 k-mesh, bands at 4 k-points): 4 s on 4 vCPUs (AMD EPYC).", "Our DFT code, r²SCAN DFPT Γ-point phonons, permittivity and Born charges with their ground state (10 atoms, 4×4×4 k-mesh, further k-points of its own for the field's response): 33 s on 4 vCPUs (AMD EPYC).", "pydefect, finite-size charge corrections, 15 runs: 2 to 3 s each on 4 vCPUs, summing to 32 s.", "Its runs, timed or not, include those on the perfect crystal, and any on an element, but not those behind its hull of competing phases."]}}